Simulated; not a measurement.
{"formula": "Ba3Fe2O5Br2", "space_group": "I2_13", "property": "orbital make-up of the electronic states", "method": {"name": "r²SCAN+U (U = 2.5 eV on Fe), with Löwdin's projections of the states", "program": "our DFT code", "known_error": "In our tests on eleven compounds of Cr to Ni, VASP's U, which acts on other orbitals than our DFT code's, gave the d states 1 to 9 points more of the valence edge, in one made the lowest empty state another band's, and moved the d states' centre up by up to 0.4 eV and the anion's p down by up to 0.6 in the five where those were compared, while another choice of orbitals often changes a share by 10 to 60% of itself."}, "notes": ["Our DFT code projects the states on free atoms' orbitals, made orthogonal by Löwdin's method, and our own script averages over energy, so counts and shares are approximate.", "A shell's centre is the mean energy of the middle 80% of its filled states, over all its element's atoms, and its marks are the means around their 10% and 90% points. Its count includes its share of the bonds, so a formally empty shell has one too.", "What a shell has below the lowest energy that is counted, as in the 2s bands of N, O and F, is left out, so its count can be short.", "Energies are from the valence-band top, and states are counted down to −12 eV, or −17 for Ba 5p. A shell may have gaps between its marks, so its centre is a mean and needn't be a level. Weight in a distant band can pull a mark far out, and the centre too.", "The U lowers the filled states of the shell that it acts on and raises the empty ones, so these figures depend on its size.", "The shares of the highest filled and the lowest empty state are means over any states that are degenerate with them. Those within 0.3 eV can differ, since a flatter band nearby can outweigh that state.", "The rest of the states lies in shells that aren't named, such as most elements' outer s, or in no orbital, as between the atoms. Most metals' empty p shells aren't projected on, so their neighbours' counts and shares take in part of that weight.", "The empty d shell of Ba is projected on for the shares, and not for the counts.", "The d shell of Ba is wide enough to take in part of the neighbours' states, so its weight in the filled states can be too high.", "These states are calculated without spin–orbit coupling, which would split Ba 5p and Br 4p.", "The remaining notes are on the crystal's structure and ground state.", "In our tests on oxides, the gap in r²SCAN with a U missed measured ones by 0.5 eV on average, and was about as often too wide as too narrow.", "r²SCAN+U can choose the wrong magnetic order, or give one to a crystal that really has none."], "structure": {"cell": {"a": 10.095}, "sites": [["Ba", "12b", 0.4039, 0, 0.25], ["Fe", "8a", 0.095, 0.095, 0.095], ["O", "8a", 0.4896, 0.4896, 0.4896], ["O", "12b", 0.1367, 0, 0.25], ["Br", "8a", 0.3087, 0.3087, 0.3087]], "relaxed_in": "r²SCAN+U (U = 2.5 eV on Fe)", "starting_structure": "a measured one from the Crystallography Open Database"}, "values": {"filled_shells": {"Ba 5p": {"electrons_per_atom": 5.9, "centre_eV": -11.36, "lower_mark_eV": -11.6, "upper_mark_eV": -10.8}, "Fe 3d": {"electrons_per_atom": 5.8, "centre_eV": -4.74, "lower_mark_eV": -6.1, "upper_mark_eV": -1.1}, "O 2p": {"electrons_per_atom": 5.3, "centre_eV": -2.08, "lower_mark_eV": -4.9, "upper_mark_eV": -0.6}, "Br 4p": {"electrons_per_atom": 5.8, "centre_eV": -2.41, "lower_mark_eV": -3.1, "upper_mark_eV": -1.6}}, "shares_within_0.3_eV_of_the_valence_band_top_percent": {"O 2p": 72, "Fe 3d": 19, "Br 4p": 5, "Ba 5d": 1, "the rest": 4}, "shares_within_0.3_eV_of_the_conduction_band_bottom_percent": {"Fe 3d": 81, "O 2p": 12, "Ba 5d": 3, "the rest": 3}, "shares_of_the_highest_filled_state_percent": {"O 2p": 75, "Fe 3d": 17, "Ba 5d": 3, "Br 4p": 2, "the rest": 3}, "shares_of_the_lowest_empty_state_percent": {"Fe 3d": 83, "O 2p": 11, "Ba 5d": 4, "the rest": 2}}, "ground_state": {"method": "r²SCAN+U", "program": "our DFT code", "energy_above_hull_meV_per_atom": 0, "magnetic_order": "antiferromagnetic"}, "notes_on_the_results": {"notes": ["The highest energy at which Ba 5p holds most of the states is −10.84 eV, and the next band begins 4.60 eV above that."]}, "run_times": {"this_property": ["Our DFT code, r²SCAN+U single point with density of states, 2 runs (48 atoms, 3×3×3 k-mesh, 6×6×6 k-mesh for the density of states, spin-polarised): 7.7 to 8.9 min each on 16 vCPUs (AMD EPYC).", "Of these, the runs added for the analysis of the shells (methods run: r²SCAN+U) used 2.4 vCPU-hours.", "Of these, the runs added for the analysis of the band edges (methods run: r²SCAN+U) used 2.0 vCPU-hours.", "A calculation may also rest on runs that weren't added for it."]}}